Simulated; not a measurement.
{"formula": "Na2AgCuBr6", "space_group": "P1", "property": "magnetic ground state among collinear orders", "method": {"name": "r²SCAN+rVV10", "program": "dft", "known_error": "On oxides and halides that come out as metals without a U in our tests, it told rightly whether a magnet has a net moment or is an antiferromagnet in 25 of 44, and gave moments to 32 of 38 that have no magnetic order. Its competing phases and elements may have used any of our builds. Put on one zero, their energies agreed within 0.13 meV per atom in nine of ten, but about one magnetic run in fifty ended in another state."}, "notes": ["The moments are spins alone, and a site's is that within a sphere whose radius is about 0.4 of its atom's shortest bond.", "A label such as Br2 counts that element's sites, in the structure's order.", "r²SCAN binds monovalent Cu in halides too weakly against divalent Cu and the metal, by 0.3 to 0.5 eV for each Cu atom in our tests against measurement. So it makes the real CuCl, CuBr and CuI unstable, and halides with less Cu too stable.", "Without a U, r²SCAN+rVV10 can turn an insulating oxide or halide with moments into a metal.", "r²SCAN+rVV10 can give a metal moments that are too large, or that the real one lacks, and can choose the wrong order."], "caution": "Some of these results are doubtful; see the notes after them.", "structure": {"cell": {"a": 6.916, "b": 7.026, "c": 7.195, "alpha": 88.69, "beta": 61.21, "gamma": 62.53}, "sites": [["Na", "1a", 0, 0, 0], ["Na", "1a", 0.0148, 0.4952, 0.5083], ["Ag", "1a", 0.4098, 0.7989, 0.401], ["Cu", "1a", 0.4081, 0.3023, 0.9052], ["Br", "1a", 0.289, 0.0744, 0.1513], ["Br", "1a", 0.3003, 0.1774, 0.6793], ["Br", "1a", 0.5074, 0.5466, 0.6765], ["Br", "1a", 0.5233, 0.4197, 0.1294], ["Br", "1a", 0.8905, 0.6682, 0.1742], ["Br", "1a", 0.9276, 0.9283, 0.641]], "relaxed_in": "r²SCAN+rVV10", "starting_structure": "a calculated one from the Alexandria database"}, "values": {"magnetic_order": "antiferromagnetic", "kind_of_order_is_decided_in_this_method": true, "net_moment_μB_per_formula_unit": 0.0, "site_moments_μB": {"Ag": [0.08, -0.08], "Cu": [0.27, -0.27], "Br2": [0.03, -0.03], "Br4": [0.03, -0.03], "Br5": [0.04, -0.04], "Br6": [0.04, -0.04]}, "list_of_orders": [{"order": "the ground state's order (spins opposed in all of the Cu–Cu pairs at 6.92 Å and none at 7.03 Å)", "energy_meV_per_magnetic_atom": -8.5}, {"order": "spins opposed in none of the Cu–Cu pairs at 6.92 Å and all at 7.03 Å", "energy_meV_per_magnetic_atom": -4.4}, {"order": "parallel spins", "energy_meV_per_magnetic_atom": 0}]}, "ground_state": {"method": "r²SCAN+rVV10", "program": "dft", "energy_above_hull_meV_per_atom": 47}, "notes_on_the_results": {"notes": ["By their coarse meshes of k-points, the list's energies can be several meV off.", "Spins are opposed in all of the Cu–Cu pairs at 6.92 Å and in none at 7.03 Å. The spins form alternating (100) layers, 5.2 Å apart.", "This is the lowest state found from 15 collinear starts. The list's distances and energies, per Cu, are from rougher runs with fewer k-points, on the structure relaxed from parallel spins. With the full k-points, and relaxed only where that promised a gain, this state lies 6.6 meV per Cu below parallel spins. Relaxing this order promised next to no gain, so its structure is the one to which the parallel start relaxed."]}}